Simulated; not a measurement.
{"formula": "Ba3YIr2O9", "space_group": "P6_3/mmc", "property": "electric field gradients and quadrupole couplings", "method": {"name": "r²SCAN", "program": "dft", "known_error": "These runs use the DFT code's usual PAW data, as the ground state did."}, "notes": ["The gradients are for atoms at rest. Vzz is the tensor's principal value of largest size. A coupling is the size of eQVzz/h, for the isotope's tabulated quadrupole moment Q (Stone, IAEA, INDC(NDS)-0833, 2021). A site's number counts its element's sites in the structure's order.", "Spin–orbit coupling is left out, which can move the gradients at and beside Ir. In our tests it moved some heavy elements' by next to nothing, and Bi's in Bi₂Se₃ by over half.", "The gradients are those of the magnetic state, whose order, uneven filling of the orbitals or slight distortion can give a site a gradient or an asymmetry that the structure's symmetry forbids. Where it makes a site's atoms differ, the largest is given. An NQR line leaves out the hyperfine field of that order, which would split it.", "The remaining notes are on the crystal's structure and ground state.", "Without a U, r²SCAN can turn an insulating oxide or halide with moments into a metal.", "r²SCAN can give a metal moments that are too large, or that the real one lacks, and can choose the wrong order."], "caution": "Some of these results are doubtful; see the notes after them.", "structure": {"cell": {"a": 5.885, "c": 14.542}, "sites": [["Ba", "2b", 0, 0, 0.25], ["Ba", "4f", "1/3", "2/3", 0.0926], ["Y", "2a", 0, 0, 0], ["Ir", "4f", "1/3", "2/3", 0.6648], ["O", "6h", 0.5086, 0.0172, 0.25], ["O", "12k", 0.1766, 0.3532, 0.5873]], "relaxed_in": "r²SCAN", "starting_structure": "a calculated one from the Materials Project"}, "values": {"sites": {"Ba1": {"Vzz_1e21_V_per_m2": 4.28, "asymmetry": 0.0, "isotope": "137Ba", "quadrupole_coupling_size_MHz": 24.4, "highest_NQR_line_MHz": 12.2}, "Ba2": {"Vzz_1e21_V_per_m2": 3.21, "asymmetry": 0.0, "isotope": "137Ba", "quadrupole_coupling_size_MHz": 18.3, "highest_NQR_line_MHz": 9.15}, "Y": {"Vzz_1e21_V_per_m2": 0.71, "asymmetry": 0.0}, "Ir": {"Vzz_1e21_V_per_m2": 31.9, "asymmetry": 0.0, "Vzz_axis": "along c", "isotope": "191Ir", "quadrupole_coupling_size_MHz": 629, "highest_NQR_line_MHz": 315}, "O1": {"Vzz_1e21_V_per_m2": -8.82, "asymmetry": 0.04, "isotope": "17O", "quadrupole_coupling_size_MHz": 5.46, "highest_NQR_line_MHz": 1.64}, "O2": {"Vzz_1e21_V_per_m2": 7.89, "asymmetry": 0.22, "isotope": "17O", "quadrupole_coupling_size_MHz": 4.88, "highest_NQR_line_MHz": 1.45}}}, "ground_state": {"method": "r²SCAN", "program": "dft", "energy_above_hull_meV_per_atom": 0, "magnetic_order": "ferromagnetic", "kind_of_order_is_decided_in_this_method": false}, "notes_on_the_results": {"notes": ["By Löwdin's projections in the DFT code, Ir's d orbitals hold 6.93 electrons, and dxy + dx²−y² − (dxz + dyz)/2 − dz² is +0.41, with z along the axis of Vzz. These counts move charge from anions to cations, so they compare only between sites with like neighbours, and to about 0.03 electron. A positive imbalance makes Vzz more positive, but uneven p orbitals, which aren't counted, often outweigh it.", "The gradient at Ir is less sure than the known error says.", "At Ba1, Ba2, Y, O1 and O2, a coarser mesh of k-points may change the gradient by up to a quarter, or by 0.04 × 10²¹ V/m² where it is small.", "The remaining notes are on the crystal's structure and ground state.", "The magnetic order is undecided, since the lowest states are too close to rank with confidence.", "Spin–orbit coupling takes the ground state's density of states at the Fermi level from 0.29 to 0.36 per eV per atom."]}, "run_times": {"this_property": ["r²SCAN single point with electric field gradients (30 atoms, 324 k-points, spin-polarised): 7.6 min on 4 vCPUs (Intel Xeon).", "r²SCAN single point with electric field gradients on a coarser k-mesh as a check (30 atoms, 147 k-points, spin-polarised): 3.6 min on 4 vCPUs (Intel Xeon).", "r²SCAN single point (30 atoms, 324 k-points, spin-polarised): 63 s on 16 vCPUs (AMD EPYC).", "Together these used 62 vCPU-minutes."]}}